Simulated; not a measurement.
{"formula": "Cs2PtP2", "space_group": "Cmcm", "property": "orbital make-up of the electronic states", "method": {"name": "r²SCAN+rVV10, with Löwdin's projections of the states", "program": "our DFT code", "known_error": "In our tests on 61 crystals, our DFT code and VASP agreed within 0.05 eV on a centre and 1 point on a share nine times in ten, but another choice of orbitals often changes a share by 10 to 60% of itself, and typically moves a centre by 0.1 eV, or by 0.3 for an early metal's d and 0.7 for a metal's p."}, "notes": ["Our DFT code projects the states on free atoms' orbitals, made orthogonal by Löwdin's method, and our own script averages over energy, so counts and shares are approximate.", "A shell's centre is the mean energy of the middle 80% of its filled states, over all its element's atoms, and its marks are the means around their 10% and 90% points. Its count includes its share of the bonds, so a formally empty shell has one too.", "Energies are from the valence-band top, and states are counted down to −12 eV, or −17 for Cs 5p and P 3p. A shell may have gaps between its marks, so its centre is a mean and needn't be a level. Weight in a distant band can pull a mark far out, and the centre too.", "The shares of the highest filled and the lowest empty state are means over any states that are degenerate with them. Those within 0.3 eV can differ, since a flatter band nearby can outweigh that state.", "The rest of the states lies in shells that aren't named, such as most elements' outer s, or in no orbital, as between the atoms. Most metals' empty p shells aren't projected on, so their neighbours' counts and shares take in part of that weight.", "The empty d shell of Cs isn't projected on, so the other atoms' shares take in part of that weight.", "These states are calculated without spin–orbit coupling, which would split Cs 5p and Pt 5d."], "caution": "The crystal's structure or ground state is in some doubt; see the notes after the results.", "values": {"filled_shells": {"Cs 5p": {"electrons_per_atom": 5.9, "centre_eV": -9.9, "lower_mark_eV": -10.5, "upper_mark_eV": -9.3}, "Pt 5d": {"electrons_per_atom": 9.0, "centre_eV": -2.87, "lower_mark_eV": -5.4, "upper_mark_eV": -1.0}, "P 3p": {"electrons_per_atom": 3.9, "centre_eV": -3.12, "lower_mark_eV": -7.4, "upper_mark_eV": -0.7}}, "shares_within_0.3_eV_of_the_valence_band_top_percent": {"Pt 5d": 73, "P 3p": 15, "the rest": 12}, "shares_within_0.3_eV_of_the_conduction_band_bottom_percent": {"P 3p": 58, "Pt 5d": 7, "the rest": 35}, "shares_of_the_highest_filled_state_percent": {"Pt 5d": 76, "P 3p": 13, "the rest": 11}, "shares_of_the_lowest_empty_state_percent": {"P 3p": 54, "Pt 5d": 7, "the rest": 39}}, "structure": {"cell": {"a": 6.756, "b": 14.771, "c": 6.249}, "sites": [["Cs", "4c", 0, 0.2119, 0.25], ["Cs", "4c", 0, 0.5839, 0.25], ["Pt", "4a", 0, 0, 0], ["P", "8g", 0.1614, 0.9012, 0.25]], "relaxed_in": "r²SCAN+rVV10", "starting_structure": "a calculated one, made by putting other elements into a structure from the Materials Project or the Crystallography Open Database and relaxing it with the learned potential PET-OMat"}, "ground_state": {"method": "r²SCAN+rVV10", "program": "our DFT code", "energy_above_hull_meV_per_atom": 0, "magnetic_order": "none"}, "notes_on_the_results": {"notes": ["The highest energy at which Cs 5p holds most of the states is −9.34 eV, and the next band begins 0.10 eV above that.", "The remaining notes are on the crystal's structure and ground state.", "At its size, the gap in r²SCAN+rVV10 is typically 20 to 40% too narrow, by our tests, and can be under half the real one."]}, "run_times": {"this_property": ["Our DFT code, r²SCAN+rVV10 single point with density of states (10 atoms, 5×5×5 k-mesh, 9×9×9 k-mesh for the density of states): 33 s on 16 vCPUs (Intel Xeon)."]}}